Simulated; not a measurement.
{"formula": "GdRhO3", "space_group": "Pnma", "property": "altermagnetism and spin splitting", "method": {"name": "r²SCAN", "program": "dft", "known_error": "Its classing of a given order agreed with a second analysis for all 137 antiferromagnets in our tests, so it is as sure as the calculated order and structure."}, "notes": ["These values belong to the calculated collinear order, which may well not be the real one, and another order would have others.", "The remaining notes are on the crystal's structure and ground state.", "r²SCAN can choose the wrong magnetic order, or give one to a crystal that really has none."], "caution": "Some of these results are doubtful; see the notes after them.", "values": {"is_altermagnet": false, "largest_spin_moment_within_a_sphere_μB": 6.84, "best_other_order_less_best_altermagnet_meV_per_magnetic_atom": -0.3}, "structure": {"cell": {"a": 5.788, "b": 7.657, "c": 5.274}, "sites": [["Gd", "4c", 0.0814, 0.25, 0.4719], ["Rh", "4a", 0, 0, 0], ["O", "4c", 0.4556, 0.25, 0.624], ["O", "8d", 0.1925, 0.5581, 0.6797]], "relaxed_in": "r²SCAN", "starting_structure": "a calculated one from the Open Quantum Materials Database"}, "ground_state": {"method": "r²SCAN", "program": "dft", "energy_above_hull_meV_per_atom": 0, "magnetic_order": "antiferromagnetic", "kind_of_order_is_decided_in_this_method": false}, "notes_on_the_results": {"notes": ["In the calculated order, spins are opposed in all of the Gd–Gd pairs at 3.72 Å and in all at 3.95 Å. The real crystal's pattern can be another.", "It isn't an altermagnet, since an inversion takes one spin's atoms to the other's, which makes the two spins' bands the same at every k-point. Of the orders that were searched, the best altermagnet lies within 0.5 meV per Gd of it, which is too close to rank. That compares the best order of each sort on the structure and k-points of the search's rougher runs, and so leaves out what each gains by relaxing.", "The remaining notes are on the crystal's structure and ground state.", "The magnetic order is undecided, since the lowest states are too close to rank with confidence.", "At its size, the gap in r²SCAN is typically 20 to 40% too narrow, by our tests, and can be under half the real one."]}}